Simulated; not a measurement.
{"formula": "CsKAu4P2", "space_group": "I-4m2", "property": "spin–orbit splittings at the band edges", "method": {"name": "r²SCAN with spin–orbit coupling", "program": "dft", "known_error": "In our tests on 11 semiconductors with no atom heavier than tellurium, r²SCAN's split-off energies were typically 5% under the measured ones (in Carrier and Wei, arXiv:cond-mat/0403409), while its gaps are usually too narrow, and its spin splittings have had only one test against measurement (Sakano et al., arXiv:1205.3005)."}, "notes": ["The bands, and so the gap, were made self-consistent with spin–orbit coupling, with no atom moved.", "The remaining notes are on the crystal's structure and ground state.", "With spin–orbit coupling a gap in r²SCAN+rVV10 is usually too narrow, so it needn't be nearer the real one than the gap without."], "caution": "The crystal's structure or ground state is in some doubt; see the notes after the results.", "values": {"r²SCAN_gap_without_the_coupling_eV": 0.98, "r²SCAN_gap_with_the_coupling_eV": 0.82, "valence_top_at": "Γ", "conduction_bottom_at": "Γ", "valence_spin_splitting_meV": 0, "valence_spin_splitting_coefficient_α_eV_Å": "under 0.05", "conduction_spin_splitting_meV": 0, "conduction_spin_splitting_coefficient_α_eV_Å": 0.29}, "structure": {"cell": {"a": 5.853, "c": 14.529}, "sites": [["Cs", "2a", 0, 0, 0], ["K", "2c", 0, 0.5, 0.25], ["Au", "8i", 0.2475, 0, 0.3735], ["P", "2b", 0, 0, 0.5], ["P", "2d", 0, 0.5, 0.75]], "relaxed_in": "r²SCAN+rVV10", "starting_structure": "a calculated one from the Open Quantum Materials Database"}, "ground_state": {"method": "r²SCAN+rVV10", "program": "dft", "energy_above_hull_meV_per_atom": 49, "magnetic_order": "none"}, "notes_on_the_results": {"notes": ["Without the coupling, neither edge is a threefold level that lies clear of the other bands, so no split-off energy is given.", "Spins at the valence edge: the band's two branches lie within 1 meV of each other. Near Γ they have no splitting that is linear in k, or one with a coefficient under 0.05 eV Å. The fit gives about 0.023, which is too small to be resolved here.", "Spins at the conduction edge: the band's two branches lie within 1 meV of each other. Near Γ they part by 2αk, with a linear coefficient α of 0.29 eV Å across [0 0 1] and next to nothing along it. The spins turn the opposite way to k as k goes round the point, in Dresselhaus's pattern. Their component along any one axis makes up at most 50% of their squared length, with each direction of k weighted by its splitting squared. Rashba's pattern makes up 0% of the spins' squared length, with the same weights.", "The remaining notes are on the crystal's structure and ground state.", "The crystal's relaxation began in space group I-4 with 8 atoms in the primitive cell, and ended within 0.03 Å of the higher symmetry of space group I-4m2.", "At its size, the gap in r²SCAN+rVV10 is typically 20 to 40% too narrow, by our tests, and can be under half the real one."]}, "run_times": {"this_property": ["r²SCAN single point, 2 runs (8 atoms): 11 s (32 k-points) and 21 s (147 k-points) on 4 vCPUs (Intel Xeon).", "r²SCAN single point with band energies, 3 runs (8 atoms, 128 k-points): from 19 s (bands at 5 k-points) to 52 s (bands at 84 k-points) on 4 vCPUs (Intel Xeon), summing to 95 s.", "r²SCAN+SOC single point with band energies (8 atoms, 75 k-points, with a search for the band edges over many further k-points): 42 s on 16 vCPUs (Intel Xeon).", "Together these used 20 vCPU-minutes."]}}